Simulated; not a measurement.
{"formula": "Ti2AlC", "space_group": "R3m", "property": "phonon-limited electrical resistivity", "method": {"name": "Harmonic phonons and their coupling to the electrons by linear response in r²SCAN, without spin–orbit coupling, and then the Boltzmann equation, whose result our own script scales to the converged plasma energy", "program": "dft", "known_error": "In our tests it gave 0.35 to 1.6 times the measured resistivities of 37 compounds, and typically 0.85 times."}, "notes": ["The mesh of phonons stands for a supercell 11 Å wide. The electrons' smearing of 0.4 eV, with which the phonons were calculated, can hide a weak charge-density wave. For the sums over the Fermi surface, the phonons and their coupling were interpolated onto a much denser mesh.", "The resistivity that is given without an axis is the inverse of the conductivity's mean over directions, the mean free path is a mean too, and the plasma energy a root mean square.", "The wire is a square one along the best of three directions at right angles, whose walls scatter every electron diffusely. Wires in other directions may differ: in our two tests on cubic metals, they gave up to 7% more in NiAl, and about twice as much in ReO₃.", "In our tests on 20 superconductors, λ in r²SCAN was typically 1.5 times the value inferred from experiment."], "caution": "Some of these results are doubtful; see the notes after them.", "values": {"resistivity_300K_microohm_cm": 14, "resistivity_by_axis_300K_microohm_cm": {"a": 9.9, "c": 90}, "resistivity_rise_300K_percent_per_K": 0.44, "resistivity_77K_microohm_cm": 0.9, "resistivity_of_8nm_wire_along_best_of_three_axes_300K_microohm_cm": 20, "current_weighted_mean_free_path_300K_nm": 14, "drude_lifetime_300K_fs": 27, "electronic_thermal_conductivity_by_wiedemann_franz_300K_W_per_m_K": 52, "plasma_energy_eV": 3.6, "plasma_energy_by_axis_eV": {"a": 4.3, "c": 1.4}, "root_mean_square_fermi_speed_1e6_m_per_s": 0.49, "states_of_both_spins_at_fermi_level_per_eV_per_atom": 0.29, "electron_phonon_coupling_lambda": 0.16, "transport_electron_phonon_coupling": 0.18, "phonon_energy_below_which_half_of_the_transport_coupling_lies_meV": 33, "phonon_energy_below_which_half_of_the_resistivity_at_77K_lies_meV": 26}, "measured": ["Measured on Ti2AlC (P63/mmc): resistivity 22.6 μΩ cm (298 K, electrical conductivity).", "Measured on Ti2AlC (P63/mmc): resistivity 39 μΩ cm (300 K).", "Measured on Ti2AlC (P63/mmc): resistivity 40 μΩ cm (ceramic).", "Measured on Ti2AlC (MAX phase): resistivity 36 μΩ cm (300 K, residual resistivity ratio 4.9).", "Measured on Ti2AlC (P63/mmc): resistivity 23 μΩ cm (300 K)."], "structure": {"cell": {"a": 3.049, "c": 20.66}, "sites": [["Ti", "3a", 0, 0, 0], ["Ti", "3a", 0, 0, 0.2224], ["Al", "3a", 0, 0, 0.4446], ["C", "3a", 0, 0, 0.6119]], "relaxed_in": "r²SCAN", "starting_structure": "a calculated one from the Alexandria database"}, "ground_state": {"method": "r²SCAN", "program": "dft", "energy_above_hull_meV_per_atom": 27, "magnetic_order": "none"}, "notes_on_the_results": {"notes": ["The density of states is averaged over much less than 0.1 eV, and a mean over that range differs from it.", "In μΩ cm, the resistivity is 1207 times the transport coupling, λ_tr, over the square of the plasma energy in eV, times 0.83 for how fully 300 K excites the phonons, and times 1.02 for the rest: the current favours the states that scatter least, and the bands change within kT of the Fermi level. The rise with temperature and the value at 77 K are by Ziman's formula, which at 77 K lay 10 to 80% above the full Boltzmann equation in our tests.", "The mean free path isn't scaled to the converged plasma energy, and its convergence with the mesh for the Fermi surface wasn't checked. With an eighth of the points on the mesh for the Fermi surface, the resistivity comes out within 1%, and the wire's differs by under 1%. The full mesh's density of states is within 3% of the converged one. The phonons' own mesh wasn't refined. The phonons were calculated directly at none of the wavevectors that would double the primitive cell, so an instability there could be missed.", "The remaining notes are on the crystal's structure and ground state.", "The crystal lies 27 meV per atom above another structure of this formula, one from the Materials Project in space group P6_3/mmc."]}, "run_times": {"this_property": ["r²SCAN single point (4 atoms, 200 k-points): 7 s on 4 vCPUs (Intel Xeon).", "r²SCAN relaxation (4 atoms, 722 k-points, 3 steps): 7 s on 4 vCPUs (AMD EPYC).", "r²SCAN relaxation (4 atoms, 4,624 k-points, 3 steps): 12 s on 16 vCPUs (Intel Xeon).", "r²SCAN DFPT electron–phonon coupling with its ground state, Boltzmann resistivity and Eliashberg equations (4 atoms, 675 k-points, 25-point q-mesh, 12,800-point fine k- and q-mesh): 14 min on 16 vCPUs (AMD EPYC).", "Together these used 3.9 vCPU-hours."]}}